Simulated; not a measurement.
{"formula": "Co3Ga4", "space_group": "R-3m", "property": "surface energy and work function", "of": {"face": "(0 1 -1 2)", "terminations": ["Co, with 2 Ga at 0.81 Å beneath it as cut", "2 Ga, with 2 Co at 0.82 Å beneath it as cut"]}, "method": {"name": "r²SCAN on a slab", "program": "dft", "known_error": "In our r²SCAN tests on four faces of Fe and Ni, work functions were 0.25 to 1.0 eV too low, and Fe's mean surface energy matched measurement; other magnets' are untested."}, "notes": ["The slab was started in the crystal's magnetic order, and no other was tried at the face.", "The surface stress is rough: in our test on one face of a metal, it went from 0.8 to 1.9 N/m with the mesh and the thickness.", "The moments are sizes, for each element's outermost atoms, however deep those lie. Each is within a sphere whose radius is about 0.4 of its atom's shortest bond, so a change in that bond at the face changes the value by that alone.", "The slab's two sides differ, so its energy and stress are their means, and any pair of numbers is in the order of the terminations.", "The slab is bare and stoichiometric. A learned potential (PET-OMat) chose its cut and starting positions, from which r²SCAN relaxed it, with its middle held. A reconstruction may have been missed, and no other thickness was tried.", "The remaining notes are on the crystal's structure and ground state.", "r²SCAN puts the magnetic metals Cr, Fe and Co too low in energy beside many of their compounds, so one that has been made can seem unstable, most of all where that element is among its competing phases."], "caution": "The crystal's structure or ground state is in some doubt; see the notes after the results.", "structure": {"cell": {"a": 4.016, "c": 19.319}, "sites": [["Co", "3a", 0, 0, 0], ["Co", "6c", 0, 0, 0.2544], ["Ga", "6c", 0, 0, 0.1292], ["Ga", "6c", 0, 0, 0.3811]], "relaxed_in": "r²SCAN", "starting_structure": "a calculated one from the Alexandria database", "slab": {"atoms": 28, "thickness_A": 13.1, "surface_cell": {"a": 4.02, "b": 6.84, "gamma": 90.0}}}, "values": {"mean_surface_energy_J_per_m2": 1.61, "work_function_eV": [4.46, 4.68], "mean_tensile_surface_stress_averaged_over_directions_N_per_m": 1.4, "outer_atoms_move_out_from_slab_middle_A": [{"Co": -0.23}, {"Ga": {"least": -0.15, "greatest": 0.01}}], "moment_within_spheres_of_topmost_atoms_μB": [{"Co": 1.82}, {"Co": {"least": 0.63, "greatest": 0.93}}], "their_moment_within_spheres_in_the_crystal_μB": [{"Co": 0.51}, {"Co": 0.7}]}, "ground_state": {"method": "r²SCAN", "program": "dft", "energy_above_hull_meV_per_atom": 34, "magnetic_order": "antiferromagnetic"}, "notes_on_the_results": {"notes": ["The cut breaks 29.1 Co–Ga (2.39 to 2.52 Å), 18.2 Ga–Ga (2.72 to 2.80 Å) and 10.9 Co–Co (2.77 to 2.78 Å) bonds per nm², for the two new faces together.", "Another cut of this face gives 1.56 J/m².", "The remaining notes are on the crystal's structure and ground state.", "DFT often gives a metal weak moments that the real one lacks, so this one's may not be real.", "In its magnetic order, a distortion shifts atoms by up to 0.01 Å, which is averaged out in the structure that is given."]}, "run_times": {"this_property": ["The learned potential PET-OMat, first guess at the structure, which DFT may not use (14 atoms): 13 s on 4 vCPUs (AMD EPYC).", "The learned potential PET-OMat, screening and relaxations of candidate slabs, 3 runs (at most 96 atoms): from 58 s (1 face) to 2.7 min (14 faces) on 16 vCPUs (AMD EPYC), summing to 5.1 min.", "r²SCAN relaxation in a fixed cell, 4 runs (spin-polarised, cell with vacuum): from 45 s (28 atoms, 54 k-points, 4 steps) to 3.4 min (56 atoms, 30 k-points, 5 steps) on 16 vCPUs (AMD EPYC), summing to 8.3 min.", "r²SCAN single point, 8 runs (spin-polarised): from 53 s (14 atoms, 1,232 k-points) to 3.9 min (56 atoms, 56 k-points, cell with vacuum) on 16 vCPUs (AMD EPYC), summing to 14 min.", "Together these used 7.4 vCPU-hours.", "These runs were for 4 cuts of its faces together."]}}